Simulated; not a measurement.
{"formula": "Ag2ZnZr2F14", "space_group": "C2/m", "property": "dielectric response", "method": {"name": "r²SCAN finite displacements for the vibrations and the Born charges, by forces and Berry phases, and HSE06 perturbation theory for the electronic permittivity, at 0 K, in its magnetic order and averaged over that order's domains", "program": "dft", "known_error": "In our tests of this method on magnetic insulators in which HSE06 gave a value, most of them with a U, the electronic permittivity was typically 5% from the measured one (12 crystals, whose mean errors reached 10%), and the static one typically 7% (15, many measured at room temperature, whose mean errors reached 21%), but no tested crystal had a moment on a 4d or 5d metal."}, "notes": ["Perturbation theory here doesn't take r²SCAN with spin, so the electronic permittivity is HSE06's, on the same structure.", "The indices and the reflectance, at normal incidence, hold well below the gap and above the vibrations, and the polarisability is by Clausius and Mossotti's relation. A single permittivity is a mean over directions, and the single index and the reflectance follow from the mean electronic permittivity. The principal indices are listed lowest first, and the birefringence is their spread.", "Tensors have x along a and y in the plane of a and b, and a Born tensor is that of the atom at its site's listed position, with a row for each direction of the field. An element's sites are numbered in the structure's order.", "The listed frequencies are harmonic, at Γ and transverse, with each degenerate set given once. Stability away from Γ wasn't calculated.", "The remaining notes are on the crystal's structure and ground state.", "r²SCAN can choose the wrong magnetic order, or give one to a crystal that really has none."], "caution": "Some of these results are doubtful; see the notes after them.", "values": {"static_permittivity": 8.71, "electronic_permittivity": 2.62, "ionic_permittivity": 6.09, "refractive_index": 1.62, "principal_refractive_indices": [1.495, 1.643, 1.713], "birefringence": 0.218, "reflectance_below_the_gap": 0.056, "electronic_polarisability_Å3_per_formula_unit": 23.0, "static_permittivity_tensor": [[7.95, 0, -0.13], [0, 9.23, 0], [-0.13, 0, 8.94]], "electronic_permittivity_tensor": [[2.74, 0, -0.31], [0, 2.7, 0], [-0.31, 0, 2.43]], "born_charges_e": [{"site": "Ag", "mean": 2.15, "tensor": [[2.09, 0, 0.13], [0, 2.74, 0], [-0.23, 0, 1.62]]}, {"site": "Zn", "mean": 2.68, "tensor": [[2.56, 0, -0.75], [0, 2.59, 0], [-0.01, 0, 2.9]]}, {"site": "Zr", "mean": 5.31, "tensor": [[5.09, 0, -0.97], [0, 5.3, 0], [-0.09, 0, 5.54]]}, {"site": "F1", "mean": -1.36, "tensor": [[-0.76, 0, -0.18], [0, -0.61, 0], [-1.03, 0, -2.71]]}, {"site": "F2", "mean": -0.16, "tensor": [[0.03, 0, -0.44], [0, -0.32, 0], [-0.23, 0, -0.2]]}, {"site": "F3", "mean": -1.38, "tensor": [[-2.32, 0, 0.98], [0, -0.68, 0], [0.83, 0, -1.15]]}, {"site": "F4", "mean": -1.61, "tensor": [[-3.16, 0, 1.11], [0, -0.55, 0], [1.25, 0, -1.11]]}, {"site": "F5", "mean": -1.25, "tensor": [[-0.69, -0.08, 0.05], [-0.19, -1.89, -0.42], [-0.21, -0.43, -1.16]]}, {"site": "F6", "mean": -1.28, "tensor": [[-0.62, -0.39, -0.34], [0.3, -1.92, 0.72], [-0.35, 0.83, -1.29]]}], "infrared_active_frequencies_cm-1": [43, 55, 73, 80, 88, 107, 135, 143, 151, 154, 155, 187, 192, 206, 218, 218, 258, 284, 292, 299, 361, 368, 385, 421, 452, 454, 472, 509, 531, 622], "permittivity_that_each_adds": [0.27, 0.02, 0.68, 0.24, 0.09, 0.11, 0.29, 0.04, 0.22, 0.04, 0.67, 0.75, 0.0, 0.07, 0.01, 0.06, 0.02, 0.58, 0.0, 0.02, 0.11, 0.47, 0.01, 0.16, 0.35, 0.25, 0.22, 0.21, 0.11, 0.02], "other_optical_frequencies_cm-1": [21, 66, 67, 74, 99, 102, 148, 150, 193, 198, 206, 225, 233, 248, 271, 320, 339, 381, 395, 431, 447, 464, 574, 618], "highest_polar_longitudinal_frequency_cm-1": 666}, "structure": {"cell": {"a": 9.021, "b": 6.643, "c": 9.157, "beta": 91}, "sites": [["Ag", "4i", 0.1915, 0, 0.3881], ["Zn", "2a", 0, 0, 0], ["Zr", "4i", 0.392, 0, 0.7946], ["F", "2b", 0, 0.5, 0], ["F", "2c", 0, 0, 0.5], ["F", "4i", 0.1926, 0, 0.8866], ["F", "4i", 0.4011, 0, 0.2871], ["F", "8j", 0.0847, 0.202, 0.1428], ["F", "8j", 0.1835, 0.32, 0.3796]], "relaxed_in": "r²SCAN", "starting_structure": "a calculated one from the Materials Project"}, "ground_state": {"method": "r²SCAN", "program": "dft", "energy_above_hull_meV_per_atom": 7, "magnetic_order": "antiferromagnetic"}, "notes_on_the_results": {"notes": ["Of the 6.09 that the ions add to the mean permittivity, 0.75 comes from the vibration at 187 cm⁻¹ (kinetic energy 58% F and 35% Zn), 0.68 from that at 73 cm⁻¹ (51% F and 40% Ag) and 0.67 from that at 155 cm⁻¹ (68% F and 27% Zn). The lowest vibration that adds 0.1 or more is at 43 cm⁻¹ (98% F), and adds 0.27. The polar vibrations' mean frequency, weighted by what each adds and taken over inverse squares, is 118 cm⁻¹.", "The lowest optical vibration's kinetic energy is 97% F, and the highest one's 97% F.", "The lowest vibration at Γ, at 21 cm⁻¹, is too near zero to tell whether the crystal would distort.", "Where the gap without exact exchange is narrow or closed, as it is here, HSE06's electronic permittivity can be far off.", "The structure's symmetry forbids piezoelectricity.", "For comparison, the crystal was relaxed again and calculated wholly in PBEsol, with a U of 5 eV on Ag. Its volume there is 0.1% larger. Its gap on the k-mesh is then 1.63 eV. That gives a mean electronic permittivity of 3.19 and a static one of 9.33, with the lowest vibration at 34 cm⁻¹. That relaxation, and any run in PBEsol with phonons or Berry phases, count in this record's times, but not in its values.", "The remaining notes are on the crystal's structure and ground state.", "Without a U, the gap in r²SCAN of a compound with moments on an open d shell can be several times too narrow."]}, "run_times": {"this_property": ["r²SCAN finite-difference Γ-point phonons with their ground state (38 atoms, 48 k-points, spin-polarised): 55 min on 16 vCPUs (AMD EPYC).", "r²SCAN single point with Berry-phase polarisation, 58 runs (38 atoms, 112 k-points, spin-polarised): 80 s to 3.2 min each on 16 vCPUs (AMD EPYC), summing to 2.2 h.", "HSE06 single point (38 atoms, 16 k-points, spin-polarised): 2.5 min on 16 vCPUs (AMD EPYC).", "HSE06 DFPT permittivity and Born charges with their ground state (38 atoms, 16 k-points, further k-points of its own for the field's response, spin-polarised): 18 min on 32 vCPUs (AMD EPYC).", "PBEsol+U single point, 3 runs (38 atoms, spin-polarised): from 11 s (16 k-points) to 38 s (72 k-points) on 16 vCPUs (AMD EPYC), summing to 61 s.", "PBEsol+U search for the lowest filling of the orbitals (38 atoms, 6 k-points, spin-polarised, light settings): 34 s on 4 vCPUs (AMD EPYC).", "PBEsol+U relaxation (38 atoms, 16 k-points, spin-polarised, 5 steps): 22 s on 16 vCPUs (AMD EPYC).", "PBEsol+U single point with band energies, 3 runs (38 atoms, 72 k-points, spin-polarised): from 51 s (bands at 30 k-points) to 85 s (bands at 104 k-points) on 16 vCPUs (AMD EPYC), summing to 3.1 min.", "PBEsol+U DFPT Γ-point phonons, permittivity and Born charges with their ground state (38 atoms, 36 k-points, further k-points of its own for the field's response, spin-polarised): 7.2 min on 16 vCPUs (AMD EPYC).", "Together these used 62 vCPU-hours."]}}